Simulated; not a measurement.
{"formula": "La3RuIn", "space_group": "P6_3/mmc", "property": "optical response and colour of a metal", "method": {"name": "r²SCAN", "program": "dft", "known_error": "In our tests on 21 metals, its reflectance near 633 nm missed the measured one by 4 percentage points in the median, but by 19 to 28 in copper, TiN and AuAl₂, and in an earlier test by 38 in VN."}, "notes": ["The spectrum is that of independent particles, without local fields or spin–orbit coupling. The free electrons' damping isn't calculated, but taken as 0.1 eV. The transitions between bands are smeared by 0.1 eV, and their lifetimes, which would smooth peaks and dips, are left out.", "A reflectance is a flat surface's at normal incidence, and the colour is that of its mirror reflection in daylight. They and ε are means over polarisations. The film is free-standing and has that mean ε, and the sunlight is AM1.5G. The sphere is far smaller than the wavelength, and a value for a range is a mean over photon energy. The dip is the lowest clear local minimum from 390 to 750 nm, and its place is only rough.", "r²SCAN misplaces the f levels of La, so the transitions from or to them are unreliable.", "The lowest plasmon is taken as the first energy at which ε₁ rises through zero with an ε₂ under 2, or under 5 if that zero is sharp. The strongest peak of energy loss can lie far higher. Over 8 eV ε₁ often grazes zero, so the plasmon can be many eV wide, and another zero could have counted. Its energy hasn't been tested against measurement."], "structure": {"cell": {"a": 7.632, "c": 5.97}, "sites": [["La", "6h", 0.8205, 0.641, 0.25], ["Ru", "2a", 0, 0, 0], ["In", "2c", "1/3", "2/3", 0.25]], "relaxed_in": "r²SCAN", "starting_structure": "a calculated one from the Open Quantum Materials Database"}, "values": {"unscreened_plasma_energy_of_free_electrons_eV": 2.11, "least_unscreened_plasma_energy_over_polarisations_eV": 2.05, "polarisation_of_plasmon_and_onset": "none, as they are those of the mean ε", "lowest_plasmon_eV": 10.68, "interband_onset_eV": null, "reflectance_percent": {"450 nm": 48, "550 nm": 49, "633 nm": 56, "650 nm": 58}, "permittivity_at_633_nm": {"ε1": -3.7, "ε2": 17}, "dip_in_reflectance": {"wavelength_nm": 500, "reflectance_percent": 46}, "interband_ε2": {"0.5 eV": 68, "0.75 eV": 54, "1 eV": 41, "1.25 eV": 39, "1.5 eV": 30, "2 eV": 16, "3 eV": 15, "5 eV": 7.6}, "plasmonic_quality_−ε1/ε2_at_633_nm": 0.22, "colour_CIELAB": {"L*": 76, "a*": 6, "b*": 2, "C*": 6}, "sunlight_absorbed_by_an_opaque_piece_percent": 42, "daylight_through_a_10_nm_film_percent": 29, "width_of_hyperbolic_range_eV": 0.0, "absorption_of_a_small_sphere_in_water_um2_per_um3": {"400 to 700 nm": 16, "700 to 1350 nm": 4.4}, "mean_interband_ε2_from_800_to_2500_nm": 46}, "ground_state": {"method": "r²SCAN", "program": "dft", "energy_above_hull_meV_per_atom": 0, "magnetic_order": "none"}, "notes_on_the_results": {"notes": ["The free electrons' plasma energy is 2.11 eV (2.1 across c and 2.2 along c). The mean ε₁ first rises through zero at 0.21 eV, but with an ε₂ of 124 that is too damped to count as a plasmon. The lowest zero that is sharp, or has little loss, is the plasmon at 10.68 eV.", "The mean ε₂ of the transitions between bands is already over 1 at 0.3 eV, the lowest energy that is looked at, so no onset is given. A clear window, in which it stays under 1 just above the plasmon, is looked for only where the plasmon lies under 5 eV.", "At 633 nm, depending on the polarisation, it reflects 54% across c and 60% along c, a contrast of 6 points.", "The absorption of a small sphere of it in water has no strong, clear peak between 0.5 and 5 eV, but rises to 64 μm² per μm³ by 5 eV. The sphere's plasmon needs ε₁ near −3.5 and a small ε₂.", "From 0.76 eV to 1.42 eV, ε₁ is negative for one polarisation and positive for another, and that is the widest of several such stretches. But to count as hyperbolic it has to be larger in size than ε₂ in both, and no such range is 0.05 eV wide. Within that stretch it comes nearest at 1.00 eV, where ε is 7.9 + 39i across c and −7.9 + 47i along c."]}, "run_times": {"this_property": ["r²SCAN single point with independent-particle optics (10 atoms, 288 k-points, 227 bands, k·p interpolation between the k-points): 3.1 min on 4 vCPUs (AMD EPYC)."]}}